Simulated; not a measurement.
{"formula": "MgCo3Ru3P4", "space_group": "P-6m2", "property": "orbital make-up of the electronic states", "method": {"name": "r²SCAN, with Löwdin's projections of the states", "program": "our DFT code", "known_error": "In our tests on 61 crystals, our DFT code and VASP agreed within 0.05 eV on a centre and 1 point on a share nine times in ten, but another choice of orbitals often changes a share by 10 to 60% of itself, and typically moves a centre by 0.1 eV, or by 0.3 for an early metal's d and 0.7 for a metal's p."}, "notes": ["Our DFT code projects the states on free atoms' orbitals, made orthogonal by Löwdin's method, and our own script averages over energy, so counts and shares are approximate.", "A shell's centre is the mean energy of the middle 80% of its filled states, over all its element's atoms, and its marks are the means around their 10% and 90% points. Its count includes its share of the bonds, so a formally empty shell has one too.", "Energies are from the Fermi level, and states are counted down to −12 eV, or −17 for P 3p. A shell may have gaps between its marks, so its centre is a mean and needn't be a level. Weight in a distant band can pull a mark far out, and the centre too.", "Densities of states are of both spins, and are converged to about 5%, except beside narrow peaks and in dips. Those at the Fermi level are averaged over about 0.1 eV, so beside a steep edge they take in its tail.", "The rest of the states lies in shells that aren't named, such as most elements' outer s, or in no orbital, as between the atoms. Most metals' empty p shells aren't projected on, so their neighbours' counts and shares take in part of that weight.", "The remaining notes are on the crystal's structure and ground state.", "r²SCAN puts the magnetic metals Cr, Fe and Co too low in energy beside many of their compounds, so one that has been made can seem unstable, most of all where that element is among its competing phases.", "r²SCAN can give a metal moments that are too large, or that the real one lacks, and can choose the wrong order."], "values": {"filled_shells": {"Co 3d": {"electrons_per_atom": 7.9, "centre_eV": -2.01, "lower_mark_eV": -4.5, "upper_mark_eV": -0.6}, "Ru 4d": {"electrons_per_atom": 7.4, "centre_eV": -3.05, "lower_mark_eV": -6.3, "upper_mark_eV": -0.8}, "P 3p": {"electrons_per_atom": 3.6, "centre_eV": -5.33, "lower_mark_eV": -7.4, "upper_mark_eV": -2.2}}, "states_at_the_fermi_level_per_eV_per_atom": 0.59, "mean_states_per_eV_per_atom_in_ranges_from_the_fermi_level": {"−1.5 to 0 eV": 1.03, "−0.3 to 0 eV": 0.67, "0 to 0.3 eV": 0.36, "0 to 1.5 eV": 0.42}, "shares_at_the_fermi_level_percent": {"Co 3d": 44, "Ru 4d": 39, "P 3p": 9, "the rest": 8}, "states_at_the_fermi_level_per_eV_per_atom_of_its_element": {"Co 3d": 0.96, "Ru 4d": 0.85, "P 3p": 0.14}}, "structure": {"cell": {"a": 6.953, "c": 3.264}, "sites": [["Mg", "1a", 0, 0, 0], ["Co", "3j", 0.5436, 0.4564, 0], ["Ru", "3k", 0.195, 0.805, 0.5], ["P", "1c", "1/3", "2/3", 0], ["P", "3k", 0.8095, 0.1905, 0.5]], "relaxed_in": "r²SCAN", "starting_structure": "a calculated one from the Open Quantum Materials Database"}, "ground_state": {"method": "r²SCAN", "program": "our DFT code", "energy_above_hull_meV_per_atom": 19, "magnetic_order": "antiferromagnetic"}, "notes_on_the_results": {"notes": ["Within 1.5 eV of the Fermi level the density of states, per eV and atom and averaged over about 0.1 eV, is highest (1.42) at −1.45 eV. Within 1.5 eV of the Fermi level it is lowest (0.21) at +0.50 eV."]}, "run_times": {"this_property": ["Our DFT code, r²SCAN single point with density of states (22 atoms, 6×6×6 k-mesh, 1,210-point k-mesh for the density of states, spin-polarised): 2.2 min on 16 vCPUs (AMD EPYC)."]}}